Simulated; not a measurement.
{"title": "SiH₂Cl₂(g) → SiH₂Cl* + Cl*, at whichever two nearby dimer atoms give the lowest path (bare Ge and bare Ge) on Ge(001)-2×1, strained by +1.5% in its plane", "sort": "dissociative adsorption", "process": "epitaxy on Ge from the vapour, or its doping, pretreatment or contamination", "equation": "SiH₂Cl₂(g) → SiH₂Cl* + Cl*", "surface": "Ge(001)-2×1, strained by +1.5% in its plane: rows of dimers, eight to a cell. It is clean. The site is whichever two nearby dimer atoms give the lowest path (Ge and Ge), which are bare. In the equation, * marks a group on the surface.", "molecules": ["dichlorosilane"], "series": [{"series": "dissociative adsorption, as the strain changes (reaction: SiH₂Cl₂(g) → SiH₂Cl* + Cl*; crystal: Ge; face: (001)-2×1; cover of the other sites: none; at whichever two nearby dimer atoms give the lowest path (bare Ge and bare Ge))", "what_changes": "the strain", "here": "strained by +1.5% in its plane"}, {"series": "dissociative adsorption, as the crystal changes (reaction: SiH₂Cl₂(g) → SiH₂Cl* + Cl*; face: (001)-2×1; cover of the other sites: none; site: whichever two nearby dimer atoms give the lowest path; strain: strained by +1.5% in its plane)", "what_changes": "the crystal", "here": "Ge, at whichever two nearby dimer atoms give the lowest path (bare Ge and bare Ge)"}, {"series": "dissociative adsorption, as the reaction changes (crystal: Ge; face: (001)-2×1; cover of the other sites: none; strain: strained by +1.5% in its plane; at whichever two nearby dimer atoms give the lowest path (bare Ge and bare Ge))", "what_changes": "the reaction", "here": "SiH₂Cl₂(g) → SiH₂Cl* + Cl*"}], "method": {"slab": "The slab has 7 atomic layers, and was built, before its strain, at the bulk's r²SCAN+rVV10 lattice constants. Its lowest two layers are held, as is the underside's ending of H. The top's reconstruction and cover were chosen, and weren't tested against others. For this record DFT relaxed all but the 64 held atoms of the slab's 144 (Ge₁₁₂H₃₂), in a periodic cell of 16.24 by 16.24 Å at 90° (2.64 nm²) that is 27.5 Å high.", "dft": "Plane-wave PAW DFT in our DFT code, with a cutoff of 510 eV (around which the plane waves fade out), the single k-point (0.25, 0.25), Gaussian smearing of 0.02 eV and a dipole correction. Each gas is one molecule in a box, at the same cutoff. Structures were converged on r²SCAN+rVV10's own forces, to 0.03 eV/Å unless a doubt says otherwise, by our optimiser, in which a learned potential only chooses the next point. Each energy is then a single point with a search for lower electronic states, magnetic ones included. The values in HSE06-D3(BJ), rev-vdW-DF2 and RPBE are such single points on r²SCAN+rVV10's structures, and not those methods' own minima or saddles. RPBE has no dispersion term, so can put a state that dispersion binds, as it does a large adsorbed molecule, far too high.", "search": "Paths were searched with the potential PET-MAD (PET-MAD-S 1.6, learned from r²SCAN without spin), with D3(BJ) added. From 10 choices of reacting atoms it relaxed 112 poses with the bonds half made, tried to climb from 16 of them to saddles, and drove the bonds from 10 other starts, and found 7 paths, repeats included. The choices were of these sorts: the two halves go to the two atoms of one dimer; the two halves go to neighbouring atoms of two dimers in one row; the two halves go to facing atoms of two dimer rows; the two halves go to opposite ends of two neighbouring dimers. 3 of the lowest paths were then tried in DFT. The record gives one that runs downhill from the gas if there is one, and otherwise the lowest, preferring those without side reactions. Each saddle has a negative curvature in DFT, and was followed down on both sides. A lower path, or another reaction altogether, may exist. Any barrier between the gas and the path's start wasn't searched for in DFT.", "zero_point_terms": "They are harmonic, from the vibrations of 13 atoms at and around the reacting bonds, with all the others held. Each is for r²SCAN+rVV10's own states, and needn't suit a method whose value is between others.", "warnings": "The optimiser's points go through the program's interface for dynamics, which can warn of a trajectory's energy whenever the search jumps to an unrelated structure. A real change of electronic state at a given structure shows against its single point, and is then listed as a doubt."}, "known_errors": ["This sort of step missed our check against measurements. Against 3 measured activation energies of hydrides' and HCl's sticking on Si(001) and Ge(001), with zero-point terms added and the lowest of our mechanisms for each, r²SCAN+rVV10 was off by 0.33 eV on average (98% of their mean size), and too low in each. On the same structures the error was 0.26 eV (77%) in HSE06-D3(BJ), 0.21 eV (62%) in rev-vdW-DF2, 0.19 eV (57%) in RPBE. An apparent activation energy of sticking is only a rough measure of the saddle's energy from the gas.", "In 94 random steps of this kind, a second search with two to four times the tries found a path more than 0.1 eV lower, or one with no barrier, in 6, where barriers averaged 1.0 eV. Six slower ones hadn't ended, and neither search can find a mechanism that wasn't among its routes.", "On our structures, mostly of non-metals, VASP's single points repeated 133 of r²SCAN+rVV10's barriers to 0.008 eV on average (1% of their mean size), and 159 reaction energies to 0.012 eV (1%). A finer k-mesh moved such values by under 0.01 eV on average (under 1%), and by 0.17 eV at most.", "Energies are electronic ones, extrapolated to no smearing, with no zero-point, thermal or entropy terms and no spin–orbit coupling. They hold for this slab and coverage, and the slab's size wasn't varied for this case."], "reacting_bonds": {"site_and_mechanism": "the two halves go to facing atoms of two dimer rows", "bonds_to_form": ["Si145–Ge10", "Cl146–Ge11"], "bonds_to_break": ["Si145–Cl146"]}, "outcome": "One saddle was found on the path.", "values": [{"quantity": "barrier", "definition": "The energy of the saddle less that of the path's start.", "eV": {"r²SCAN+rVV10": 0.01, "HSE06-D3(BJ)": 0.02, "rev-vdW-DF2": 0.04, "RPBE": 0.06}, "agreement": "The slab's 3 methods with dispersion span 0.03 eV.", "zero_point_term_to_add_eV": {"r²SCAN+rVV10": -0.01}}, {"quantity": "saddle's energy from the gas", "definition": "The energy of the saddle less that of the reactants apart. It's negative where the saddle lies below the gas's level.", "eV": {"r²SCAN+rVV10": -0.54, "HSE06-D3(BJ)": -0.7, "rev-vdW-DF2": -0.42, "RPBE": 0.42}, "agreement": "The slab's 3 methods with dispersion agree on the sign, and span 0.28 eV, or 52% of r²SCAN+rVV10's value. RPBE, without dispersion, has the opposite sign to r²SCAN+rVV10.", "zero_point_term_to_add_eV": {"r²SCAN+rVV10": 0.01}}, {"quantity": "reverse barrier", "definition": "The energy of the saddle less that of the path's end.", "eV": {"r²SCAN+rVV10": 0.66, "HSE06-D3(BJ)": 0.61, "rev-vdW-DF2": 0.56, "RPBE": 0.83}, "agreement": "The slab's 3 methods with dispersion span 0.10 eV, or 15% of r²SCAN+rVV10's value.", "zero_point_term_to_add_eV": {"r²SCAN+rVV10": 0.0}}, {"quantity": "largest rise", "definition": "Each method's own largest rise from one state to a later one, between the reactants and the products, among the states that it calculated. In r²SCAN+rVV10 it's from the path's start to the saddle.", "eV": {"r²SCAN+rVV10": 0.01, "HSE06-D3(BJ)": 0.02, "rev-vdW-DF2": 0.04, "RPBE": 0.42}, "agreement": "The slab's 3 methods with dispersion span 0.03 eV.", "zero_point_term_to_add_eV": {"r²SCAN+rVV10": -0.01}}, {"quantity": "adsorption energy", "definition": "The energy of the path's start less that of the reactants apart. It's negative where the gas binds, before it reacts. Only places near the reacting sites were searched.", "eV": {"r²SCAN+rVV10": -0.55, "HSE06-D3(BJ)": -0.72, "rev-vdW-DF2": -0.45, "RPBE": 0.37}, "agreement": "The slab's 3 methods with dispersion agree on the sign, and span 0.27 eV, or 49% of r²SCAN+rVV10's value. RPBE, without dispersion, has the opposite sign to r²SCAN+rVV10.", "zero_point_term_to_add_eV": {"r²SCAN+rVV10": 0.02}}, {"quantity": "reaction energy", "definition": "The energy of the path's end less that of the reactants apart. It's negative where the step releases energy. The product is the minimum in which this path ends, and may not be the lowest.", "eV": {"r²SCAN+rVV10": -1.2, "HSE06-D3(BJ)": -1.32, "rev-vdW-DF2": -0.98, "RPBE": -0.4}, "agreement": "The slab's 3 methods with dispersion agree on the sign, and span 0.34 eV, or 28% of r²SCAN+rVV10's value. RPBE, without dispersion, has the same sign as r²SCAN+rVV10.", "zero_point_term_to_add_eV": {"r²SCAN+rVV10": 0.01}}, {"quantity": "reaction energy to the lowest product found", "definition": "The same equation's energy, to the lowest product of a separate search over sites and conformers, which a learned potential proposed and DFT relaxed. No path to that product was calculated. This case's series take this value. Its route or site, before it relaxed: the two halves go to the two atoms of one dimer. In it Ge11 is bonded to Cl146, Ge27, Ge23 and Ge12; Ge12 is bonded to Si145, Ge28, Ge24 and Ge11; Si145 is bonded to H149, H148, Cl147 and Ge12; Cl146 is bonded to Ge11.", "eV": {"r²SCAN+rVV10": -1.56, "HSE06-D3(BJ)": -1.71, "rev-vdW-DF2": -1.27, "RPBE": -0.69}, "agreement": "The slab's 3 methods with dispersion agree on the sign, and span 0.44 eV, or 28% of r²SCAN+rVV10's value. RPBE, without dispersion, has the same sign as r²SCAN+rVV10."}], "rate_constants": {"about": "log₁₀ of rates in s⁻¹ over one saddle at one site, by harmonic transition-state theory. Each takes its method's energies, and r²SCAN+rVV10's quantum vibrations of the atoms that the zero-point terms cover, with those under 50 cm⁻¹ raised to that. The spread is that of the methods with dispersion. It isn't the whole error, since tunnelling, other paths, anharmonic motion and the other atoms' entropy are left out. None is given where a barrier is too low for the theory, or from a molecule that the method binds by under 3kT. They haven't been checked against measurements, and aren't rates of growth or etching.", "tables": [{"of": "From the gas over the saddle. It's for a free site and an ideal gas at 1 Torr, and holds while adsorbed molecules mostly desorb again. None is given where they would mostly fill the site.", "rates": [{"celsius": 300, "log10_per_second": {"r²SCAN+rVV10": null, "HSE06-D3(BJ)": null, "rev-vdW-DF2": 3.9, "RPBE": -3.5}}, {"celsius": 400, "log10_per_second": {"r²SCAN+rVV10": 4.4, "HSE06-D3(BJ)": null, "rev-vdW-DF2": 3.5, "RPBE": -2.8}}, {"celsius": 500, "log10_per_second": {"r²SCAN+rVV10": 4.0, "HSE06-D3(BJ)": null, "rev-vdW-DF2": 3.2, "RPBE": -2.3}}]}, {"of": "Backwards from the path's end over the saddle.", "rates": [{"celsius": 300, "log10_per_second": {"r²SCAN+rVV10": 6.2, "HSE06-D3(BJ)": 6.6, "rev-vdW-DF2": 7.1, "RPBE": 4.8}, "spread_in_decades": 0.9}, {"celsius": 400, "log10_per_second": {"r²SCAN+rVV10": 7.1, "HSE06-D3(BJ)": 7.4, "rev-vdW-DF2": 7.8, "RPBE": 5.9}, "spread_in_decades": 0.7}, {"celsius": 500, "log10_per_second": {"r²SCAN+rVV10": 7.7, "HSE06-D3(BJ)": 8.0, "rev-vdW-DF2": 8.4, "RPBE": 6.7}, "spread_in_decades": 0.7}]}]}, "states": {"about": "All of these are r²SCAN+rVV10's, unless a key names another method. An atom's number is its place in the cell, and a bonded neighbour is any atom within about 1.3 times the sum of the covalent radii, which at a saddle can be a mere contact. Energies count from the surface before the step, with any arriving gas far away. An imaginary wavenumber is from DFT's curvature along a direction that the optimiser's model gave, so its size is a lower limit. Stiff vibrations are the harmonic ones above 1300 cm⁻¹, of the atoms around the reacting bonds alone. Bader's charges are left out where their basins were doubtful, and on a slab with covalent bonds between like atoms, where their signs can mislead. Löwdin's are on another scale, and are too positive by the electrons that their orbitals miss, as their mean shows. A slab's gap and edges are those of the whole thin slab at its k-points, surface states and underside included, so they aren't the material's own. Those points omit Γ, so they can overstate even the slab's gap, and serve only to compare states. Where a molecule has no bound empty level, its LUMO is a state of its box. The dipole is the whole cell's, and is positive where its positive end is on top.", "in_order": [{"state": "the surface before the step", "is": "a minimum", "bonded_neighbours_Å": {"Ge10": "Ge9 2.53, Ge22 2.54, Ge26 2.54", "Ge11": "Ge23 2.46, Ge27 2.46, Ge12 2.54"}, "loewdin_charges_e": {"Ge10": -0.09, "Ge11": 0.2, "mean of all atoms": 0.03}, "gap_eV": {"r²SCAN+rVV10": 0.62, "HSE06-D3(BJ)": 0.96}, "band_edges_from_the_vacuum_eV": {"r²SCAN+rVV10": {"highest_filled": -5.13, "lowest_empty": -4.51}, "HSE06-D3(BJ)": {"highest_filled": -5.22, "lowest_empty": -4.25}}, "dipole_e_Å": -0.1}, {"state": "the arriving gas", "is": "a molecule of SiH₂Cl₂", "lengths_Å": {"Si145–Cl146": 2.04}, "stiff_vibrations_per_cm": [2268, 2280], "bonded_neighbours_Å": {"Si145": "H148 1.47, H149 1.47, Cl146 2.04, Cl147 2.04", "Cl146": "Si145 2.04"}, "loewdin_charges_e": {"Si145": 0.97, "Cl146": -0.24, "mean of all atoms": 0.07}, "homo_lumo_gap_eV": {"r²SCAN+rVV10": 7.38, "HSE06-D3(BJ)": 8.03}}, {"state": "the path's start", "is": "a minimum", "energy_eV": -0.55, "lengths_Å": {"Si145–Ge10": 3.24, "Cl146–Ge11": 2.77, "Si145–Cl146": 2.11}, "stiff_vibrations_per_cm": [2257, 2304], "bonded_neighbours_Å": {"Ge10": "Ge9 2.52, Ge22 2.53, Ge26 2.54", "Ge11": "Ge23 2.48, Ge27 2.48, Ge12 2.56, Cl146 2.77", "Si145": "H148 1.47, H149 1.47, Cl147 2.04, Cl146 2.11", "Cl146": "Si145 2.11, Ge11 2.77"}, "loewdin_charges_e": {"Ge10": -0.14, "Ge11": 0.2, "Si145": 0.89, "Cl146": -0.16, "mean of all atoms": 0.03}, "gap_eV": {"r²SCAN+rVV10": 0.63, "HSE06-D3(BJ)": 0.97}, "dipole_e_Å": 0.03}, {"state": "the saddle", "is": "a saddle", "energy_eV": -0.54, "lengths_Å": {"Si145–Ge10": 2.92, "Cl146–Ge11": 2.58, "Si145–Cl146": 2.19}, "angles_deg": {"Cl146–Si145–Ge10": 162, "Si145–Cl146–Ge11": 101}, "imaginary_wavenumber_per_cm": 49, "stiff_vibrations_per_cm": [2224, 2299], "bonded_neighbours_Å": {"Ge10": "Ge22 2.52, Ge26 2.53, Ge9 2.53, Si145 2.92", "Ge11": "Ge23 2.49, Ge27 2.49, Ge12 2.58, Cl146 2.58", "Si145": "H148 1.47, H149 1.47, Cl147 2.04, Cl146 2.19, Ge10 2.92", "Cl146": "Si145 2.19, Ge11 2.58"}, "loewdin_charges_e": {"Ge10": -0.13, "Ge11": 0.2, "Si145": 0.84, "Cl146": -0.16, "mean of all atoms": 0.03}, "gap_eV": {"r²SCAN+rVV10": 0.61, "HSE06-D3(BJ)": 0.95}, "dipole_e_Å": -0.02}, {"state": "the path's end", "is": "a minimum", "energy_eV": -1.2, "lengths_Å": {"Si145–Ge10": 2.38, "Cl146–Ge11": 2.22, "Si145–Cl146": 4.3}, "stiff_vibrations_per_cm": [2216, 2255], "bonded_neighbours_Å": {"Ge10": "Si145 2.38, Ge22 2.47, Ge26 2.47, Ge9 2.51", "Ge11": "Cl146 2.22, Ge27 2.49, Ge23 2.49, Ge12 2.60", "Si145": "H149 1.48, H148 1.48, Cl147 2.07, Ge10 2.38", "Cl146": "Ge11 2.22"}, "loewdin_charges_e": {"Ge10": -0.03, "Ge11": 0.27, "Si145": 0.67, "Cl146": -0.3, "mean of all atoms": 0.03}, "gap_eV": {"r²SCAN+rVV10": 0.47, "HSE06-D3(BJ)": 0.78}, "dipole_e_Å": -0.31}]}, "structures": {"about": "Positions in Å of the reacting groups and the atoms that hold them, with the vacuum along +z. The slab is periodic in its plane, so two bonded atoms may be printed a cell apart. The minima and saddles are r²SCAN+rVV10's.", "the path's start": "Ge9 0.92 8.12 14.79; Ge10 3.32 8.12 15.56; Ge11 9.11 8.12 14.92; Ge12 11.57 8.12 15.65; Ge22 3.95 6.21 14.01; Ge23 8.24 5.96 14.05; Ge26 3.96 10.04 14.03; Ge27 8.24 10.27 14.04; Si145 6.16 7.87 17.09; Cl146 8.21 8.12 17.53; Cl147 5.78 5.88 17.33; H148 5.45 8.68 18.09; H149 6.10 8.28 15.68", "the saddle": "Ge9 0.93 8.11 14.82; Ge10 3.37 8.11 15.50; Ge11 9.07 8.12 14.98; Ge12 11.55 8.12 15.67; Ge22 3.95 6.19 13.98; Ge23 8.24 5.97 14.04; Ge26 3.97 10.05 14.01; Ge27 8.24 10.27 14.03; Si145 5.93 7.95 16.89; Cl146 8.06 8.16 17.35; Cl147 5.60 6.02 17.44; H148 5.39 8.96 17.82; H149 6.07 8.19 15.44", "the path's end": "Ge9 0.79 8.11 14.79; Ge10 3.28 8.11 15.16; Ge11 8.98 8.12 15.19; Ge12 11.53 8.12 15.70; Ge22 4.00 6.09 13.93; Ge23 8.27 6.01 14.07; Ge26 4.01 10.15 13.97; Ge27 8.27 10.22 14.07; Si145 3.74 7.84 17.47; Cl146 8.02 8.12 17.19; Cl147 3.26 5.88 17.92; H148 2.87 8.71 18.30; H149 5.17 8.06 17.79"}, "run_times": ["relaxations with the learned potential PET-MAD and D3(BJ) (144 atoms): 37 s on 8 vCPUs (AMD EPYC).", "r²SCAN+rVV10 relaxation in our DFT code, with the learned potential PET-MAD choosing the steps, 11 runs (144 to 151 atoms): 73 to 939 s each on 16 vCPUs (AMD EPYC, Intel Xeon, Intel Xeon 6975P-C).", "r²SCAN+rVV10 single point in our DFT code, with a search for lower electronic states, 12 runs (144 to 149 atoms): 164 to 1,036 s each on 16 vCPUs (AMD EPYC, Intel Xeon).", "search for the step's paths with the learned potential PET-MAD and D3(BJ) (149 atoms): 1,818 s on 16 vCPUs (Intel Xeon).", "r²SCAN+rVV10 relaxation of a molecule in our DFT code, with the learned potential PET-MAD choosing the steps (5 atoms): 17 s on 8 vCPUs (AMD EPYC).", "r²SCAN+rVV10 single point of a molecule in our DFT code, with a search for lower electronic states (5 atoms): 21 s on 8 vCPUs (AMD EPYC).", "r²SCAN+rVV10 search for saddles and their ends in our DFT code, with the learned potential PET-MAD choosing the steps (149 atoms): 2,921 s on 16 vCPUs (AMD EPYC).", "rev-vdW-DF2 single point of a molecule in our DFT code, with a search for lower electronic states (5 atoms): 11 s on 8 vCPUs (AMD EPYC).", "RPBE single point of a molecule in our DFT code, with a search for lower electronic states (5 atoms): 7 s on 8 vCPUs (AMD EPYC).", "HSE06-D3(BJ) single point of a molecule in our DFT code, with a search for lower electronic states (5 atoms): 16 s on 8 vCPUs (AMD EPYC).", "rev-vdW-DF2 single point in our DFT code, with a search for lower electronic states, 2 runs (144 to 149 atoms): 206 to 685 s each on 16 vCPUs (AMD EPYC, Intel Xeon).", "RPBE single point in our DFT code, with a search for lower electronic states, 2 runs (144 to 149 atoms): 187 to 340 s each on 16 vCPUs (AMD EPYC, Intel Xeon).", "HSE06-D3(BJ) single point in our DFT code, with a search for lower electronic states (144 atoms): 34 s on one H200.", "rev-vdW-DF2 single points on 3 structures in our DFT code, with a search for lower electronic states (149 atoms): 501 s on 16 vCPUs (AMD EPYC).", "RPBE single points on 3 structures in our DFT code, with a search for lower electronic states (149 atoms): 623 s on 16 vCPUs (AMD EPYC).", "HSE06-D3(BJ) single points on 3 structures in our DFT code, with a search for lower electronic states (149 atoms): 112 s on one H200.", "r²SCAN+rVV10 force constants by finite differences in our DFT code, 4 runs (144 to 149 atoms): 2,023 to 2,674 s each on 16 vCPUs (AMD EPYC, Intel Xeon).", "r²SCAN+rVV10 force constants by finite differences in our DFT code (5 atoms): 58 s on 8 vCPUs (AMD EPYC).", "search for the lowest product with the learned potential PET-MAD and D3(BJ) (149 atoms): 477 s on 16 vCPUs (AMD EPYC).", "a run of our DFT code that needed more memory (149 atoms): 1,483 s on 16 vCPUs (Intel Xeon).", "HSE06-D3(BJ) single point in our DFT code, with a search for lower electronic states (149 atoms): 1,314 s on 32 vCPUs (Intel Xeon)."]}